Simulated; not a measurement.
{"formula": "SrLu2O4", "space_group": "Cmcm", "property": "barrier to an ion's migration", "of": {"ion": "O", "charge": -2, "mechanism": "vacancy", "path": "the easiest that leads in all three directions"}, "method": {"name": "r²SCAN in a supercell, on paths from nudged elastic bands in the learned potential PET-MAD", "program": "The DFT code, with UPET 0.3.1 and ASE 3.30 for the paths", "known_error": "For doubly charged ions in crystals without moments we have compared only four barriers with measurements, which plain r²SCAN missed by 0.1 to 0.3 eV, three of them too low."}, "notes": ["The barrier is the least energy, above the lowest form of one isolated vacancy, at which the hops that were found join into one network in three directions. The energy to make the vacancy, its binding to other defects, and zero-point motion are left out.", "The supercell has 70 atoms and repeats every 9.9 Å, with the crystal's lattice held. The vacancy is made by removing O²⁻, against a uniform background charge, so no polaron goes with it.", "The potential's own figures come from structures that the learned potential PET-MAD relaxed and DFT didn't. The potential was trained on r²SCAN, and has no notion of charge.", "The limiting hop is that of DFT's path, and needn't be the one that sets the potential's own barrier.", "Within one search, any second potential only recalculates the energies, with no atom moved, and its figures aren't given here.", "An element's sites are numbered in the order in which the structure lists them.", "The search follows a limited number of forms and hops, and can miss a lower path.", "Fixed settings of the search for hops, unless a run says otherwise: BFGS relaxes the defect's forms to 0.015 eV/Å or for 150 steps, whichever comes first. Each hop is first relaxed halfway along, in up to 5 of the roomiest ways past the atoms in between. Only hops that may bear on a barrier, and a few more, get a band, by one of those ways. Another way gets one only if its middle lies below that band's top, so a lower way can be missed. A band starts with 5 to 9 images between its ends, and has springs of 1 eV/Å² and the improved tangent. FIRE moves it to 0.3 eV/Å or for 25 steps, and then, with its top image climbing and looser limits for the others, to 0.04 eV/Å or for 80 steps. A band that passes a resting place is split there. A top image that hasn't settled is then moved on its own, by BFGS. A hop is given up if its ends relax to other places, if over 0.12 eV/Å is left on its top image, or if an atom jumps over 2.2 Å between images. In a larger cell BFGS relaxes each form and saddle to 0.01 eV/Å or for 110 steps, with a saddle kept from moving along its unstable mode, or along its band if none is found. It counts as lost there if its fastest atom's distance to one of its 4 nearest neighbours changes by over 0.3 Å. Any band still running 120 minutes into the search is stopped, and so is any relaxation at 180 minutes.", "Fixed settings of the denser bands in PET-MAD: up to 12 hops that still have no saddle, and may decide the easiest path or the barrier that was asked for, get such bands from two starts, and keep the lower. Those have 7 to 35 images between their ends, whatever number the run has set, and springs of 5 eV/Å². FIRE moves them whole for up to 250 steps, and only then do their top images climb, by BFGS. They are given up 220 minutes into the search, and in this potential the search's other two limits on time are 180 minutes longer than usual.", "Fixed settings of DFT's correction of a hop: it takes up to 10 quasi-Newton steps, which start from the potential's force constants and move no atom over 0.2 Å. They end once the next is predicted to change the energy by under 0.02 eV, or 0.06 after the last that is allowed, and that change is added. A saddle whose first forces reach 0.15 eV/Å (rms) is also tested by a step off it, if any step is left.", "The remaining notes are on the crystal's structure and ground state.", "The gap in r²SCAN is typically 20 to 30% too narrow, by our tests."], "caution": "Some of these results are doubtful; see the notes after them.", "values": {"barrier_in_all_three_directions_eV": 1.61, "hops_calculated_in_DFT": [{"between": "O3 and O3", "length_Å": 2.9, "saddle_above_the_lowest_form_eV": 1.34}, {"between": "O2 and O3", "length_Å": 3.24, "saddle_above_the_lowest_form_eV": 1.56}, {"between": "O2 and O3", "length_Å": 3.5, "direction": "along ⟨021⟩", "saddle_above_the_lowest_form_eV": 1.61}, {"between": "O2 and O1", "length_Å": 3.25, "saddle_above_the_lowest_form_eV": 2.33}, {"between": "O3 and O1", "length_Å": 3.28, "saddle_above_the_lowest_form_eV": 2.66}], "energy_above_the_lowest_form_eV": {"O2": 0.0, "O3": 0.36, "O1": 1.31}, "neighbours_of_the_moving_ion": {"at_the_limiting_saddle": "1 Lu at 2.15 Å and 2 Sr at 2.34 Å", "nearest_other_atom_there": "Lu at 2.67 Å", "nearest_Lu_there_had_they_not_moved": "2.14 Å", "nearest_Lu_when_it_is_on_its_lattice_site": "3 at 2.21 to 2.27 Å"}, "by_the_learned_potential_alone": {"barrier_in_all_three_directions_without_size_correction_eV": null, "energies_along_the_limiting_hop_without_size_correction_eV": [0.0, 0.59, 1.61, 2.05, 2.0, 2.04, 1.67, 0.81, 0.32], "limiting_hop_bows_by_Å": 0.6}}, "structure": {"cell": {"a": 3.295, "b": 10.907, "c": 10.968}, "sites": [["Sr", "4c", 0, 0.113, 0.25], ["Lu", "8f", 0, 0.3667, 0.0721], ["O", "4a", 0, 0, 0], ["O", "4c", 0, 0.4487, 0.25], ["O", "8f", 0, 0.2639, 0.6077]], "relaxed_in": "r²SCAN", "starting_structure": "a calculated one from the Materials Project"}, "ground_state": {"method": "r²SCAN", "program": "dft", "energy_above_hull_meV_per_atom": 33, "magnetic_order": "none"}, "notes_on_the_results": {"notes": ["As the potential relaxes it in this supercell, without DFT, the vacancy is lowest at O2. It is 0.30 eV higher at O3 and 0.63 eV higher at O1.", "The barrier isn't corrected for the strain between the defect and its periodic copies, which is often worth 0.1 eV. The potential's correction, from a cell of 280 atoms (15.5 Å), wasn't applied, since the potential misses r²SCAN's energy for a form or saddle here by over 0.2 eV. With the larger cell's energies, the potential's own barrier would go from 2.19 to 1.59 eV. No elastic band was run there, and its forms and saddles were only relaxed again, so one of them may have turned into another. By a sum over point charges, the charge's interaction with its copies makes the barrier too high by about 0.6 eV divided by the static permittivity, which wasn't calculated.", "In the potential, and before any correction for the cell's size, the limiting hop has a resting place on the way, 0.06 eV below the saddle.", "On the potential's vacancy and saddle, r²SCAN found forces of 0.60 eV/Å (rms). Relaxing them in r²SCAN moved atoms by up to 0.20 Å. That took 3 steps for the vacancy and 4 steps for the saddle.", "Of 11 candidate hops, the potential has a finished band for 9. With no correction for the cell's size, it has the limiting hop's top at 2.05 eV. The lowest hops that this calculation left to the potential are one from O2 to O2, of 3.30 Å along a, with its top at 2.14 eV; one from O3 to O3, of 3.30 Å along a, at 2.53 eV; one from O3 to O3, of 3.12 Å along c, at 2.60 eV. Those with no finished band include one from O1 to O1, of 3.30 Å along a, whose roughly relaxed middle lies at 3.19 eV.", "The easiest path, which crosses the crystal along a, takes 1.34 eV, by a calculation that rests partly on structures which only the potential relaxed.", "The potential's own barrier has no value, since the top of a hop that may decide the barrier changes from 2.01 to 1.24 eV between supercells of 70 and 280 atoms. Taken as they stand, its energies give 2.19 eV in this supercell.", "The remaining notes are on the crystal's structure and ground state.", "The crystal lies 33 meV per atom above another structure of this formula, one from the Materials Project in space group Pnma."]}, "run_times": {"this_property": ["The learned potential PET-MAD, relaxations and nudged elastic bands for a vacancy's hops, then single points of the smaller cell in PET-OMat (69 atoms, at least 9 paths, minima and saddles relaxed again with 279 atoms): 5.6 min on 16 vCPUs (AMD EPYC).", "The learned potential PET-MAD, finite-difference Hessian to precondition DFT's steps, 8 runs (69 atoms): 36 to 47 s each on 4 vCPUs (Intel Xeon), summing to 5.4 min.", "r²SCAN single point, 29 runs (69 atoms, 1 k-point, charged cell): 22 to 36 s each on 4 vCPUs (AMD EPYC), summing to 14 min.", "Together these used 2.8 vCPU-hours."]}}